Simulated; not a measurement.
{"material": "A free film of monoclinic (P2₁/c) Hf0.5Zr0.5O2 with (-111) faces, 6 layers of cations thick, at its crystal's own lattice, bare, doped with 1 × (1 La for Hf and 1 interstitial H) in the cell", "series": ["A free film of a compound in the phase monoclinic (P2₁/c) with (-111) faces, 6 layers of cations thick, at its crystal's own lattice, bare, doped with 1 × (1 La for the host's cation and 1 interstitial H) in the cell. What changes is the compound.", "A free film of monoclinic (P2₁/c) Hf0.5Zr0.5O2 with (-111) faces, 6 layers of cations thick, at its crystal's own lattice, bare, doped with 1 × (a dopant's neutral group) in the cell. What changes is the dopant.", "A free film of monoclinic (P2₁/c) Hf0.5Zr0.5O2 with (-111) faces, 6 layers of cations thick, at its crystal's own lattice, with both faces ended alike, doped with 1 × (1 La for Hf and 1 interstitial H) in the cell. What changes is the ending.", "A free film of Hf0.5Zr0.5O2, 6 layers of cations thick, with 4 in each, at its crystal's own lattice, doped with 1 × (1 La for Hf and 1 interstitial H) in the cell. What changes is the phase and its face."], "method": "Plane-wave PAW DFT in VASP 6.6.1, with static nuclei and a 600 eV cutoff, on a neutral periodic film of Zr12Hf11LaO48H with 14 Å of vacuum and a dipole correction. It was cut from the crystal's r²SCAN+rVV10 structure (indexed on a cell of 5.107, 5.209 and 5.268 Å at 90.0°, 99.2° and 90.0°), with a face of 6.726 × 7.295 Å at 63.6°. Hf and Zr fill alternate planes, which cross the film. Energies are on a 1×2 k-mesh that is shifted off Γ. Levels are on a 2×2 one with Γ, which can miss a band's edge, and so are HSE06's energies, as differences from r²SCAN+rVV10's. One-shot HSE06 is HSE06's energy and levels on r²SCAN+rVV10's orbitals, without self-consistency. There is no vibrational energy, substrate or electrode. The cell has 24 cation sites, 4 in each layer, so the dopants aren't dilute. At each depth the learned potential PET-MAD, with an electrostatic term of ours, searched their sites and surroundings, from the undoped film's r²SCAN+rVV10 structure. The dopants stay in the named layers of cations, or for an anion beside them, and anything that only balances their charge may lie about a layer further. The middle is only 2 layers under a face's, so it isn't the bulk. It is both central layers, which dopants may share, so the sign of the vacuum's step there can depend on which the search took. A dopant may also take a Zr's place, and that Zr then takes a nearby Hf's in its layer. r²SCAN+rVV10 relaxed the lowest few, with every atom free and steps from PET-MAD, and the other functionals' values are single points on the lowest that keeps the phase, or failing that the lowest. For the solution energy the undoped film takes up 1 cation of hexagonal La2O3 and 0.5 H2O and gives off 1 cation of monoclinic HfO2, with molecules as free ones at 0 K. By our own mark, a doped film keeps its phase if the bonds of the half of its cations that lie furthest from the dopants are, as vectors, within 0.16 Å of the undoped film's on average.", "known_errors": ["r²SCAN+rVV10's segregation energies, against 4 estimated from annealed surfaces (Y in ZrO2 and Al2O3, Ca in MgO and Mg in Al2O3): 143% off on average (our mark is 50%), and 3 are too large in size; 4 of 4 have the right sign. This missed our marks. Their trends across dopants, and the solution energies, are unchecked.", "The crystals' ionisation energies in HSE06, one-shot or self-consistent, against 9 from photoemission on oxides and GaN: 7% off on average (our mark is 10%), and 3 are too large in size; the changes between them are 71% off (mark 50%), and 24 of 27 go the right way. This missed our marks.", "A search with twice the effort, from another seed, found a lower form, by over 0.05 eV a cell, in 3 of 35 of the dopants' depths that keep their phase. The largest gain was 1.05 eV a cell, or 70% of their mean solution energy.", "In PBEsol, Quantum ESPRESSO's energies for each area differ from VASP's by 1.1% on average, in 82 of our bare films.", "On average over the 306 of our bare Hf0.5Zr0.5O2 films that had both, one-shot HSE06 differs from self-consistent HSE06 by 0.2% in the energy for each area, +0.05 eV (+0.6%) in the ionisation energy and +0.13 eV (+2.4%) in the gap.", "A dopant's own empty level may be further off. One-shot gaps are wider than self-consistent ones by 10% in TiO2, 32% in CeO2, and within 5% of them in our other compounds that had both.", "A doped film often has several nearly tied forms, and which is lowest can change the vacuum's step by 1 eV, or as much as its whole size."], "thickness_at_the_crystal's_density_nm": 1.89, "segregation_energy_eV_per_La": {"about": "The film's energy with the dopants there, over that with them in its middle.", "in the top layer": {"r²SCAN+rVV10": -2.646, "r²SCAN": -2.659, "PBEsol": -2.445, "LDA": -2.489, "one-shot HSE06": -2.749, "methods_agree_on_the_sign": "yes"}, "in the second layer": {"r²SCAN+rVV10": 0.012, "r²SCAN": -0.003, "PBEsol": -0.016, "LDA": -0.003, "one-shot HSE06": -0.041, "methods_agree_on_the_sign": "too close to tell"}}, "about_the_edges": "Against the vacuum beside each face. The film's own edges are its last filled and first empty levels, wherever in the film they lie.", "the_undoped_film's_own_edges_eV": {"r²SCAN+rVV10": {"top": {"ionisation_energy": 6.82, "electron_affinity": 2.87}, "bottom": {"ionisation_energy": 6.84, "electron_affinity": 2.89}, "gap": 3.95}, "one-shot HSE06": {"top": {"ionisation_energy": 7.57, "electron_affinity": 2.43}, "bottom": {"ionisation_energy": 7.59, "electron_affinity": 2.44}, "gap": 5.15}}, "about_the_sites": "Coordinations are Hoppe's effective ones, with their weighted bond lengths, and charges are Bader's.", "with_the_dopants": {"in the top layer": {"search": "PET-MAD relaxed 617 starts, of which 0 left the phase, and r²SCAN+rVV10 relaxed 3. Of PET-MAD's starts, 1 came from the forms that like dopants or hosts take. The others ended +0.02 and +0.17 eV from this one.", "r²SCAN+rVV10_change_in_the_bonds_far_from_them_A": 0.01, "that_change_in_each_layer_from_the_top_A": [0.29, 0.07, 0.02, 0.01, 0.0, 0.0], "solution_energy_eV_per_La": {"r²SCAN+rVV10": -1.864, "r²SCAN": -1.768, "PBEsol": -1.714, "LDA": -2.014, "one-shot HSE06": -1.762, "methods_agree_on_the_sign": "yes"}, "change_from_the_undoped_film_in_the_top's_vacuum_over_the_bottom's_eV": {"r²SCAN+rVV10": -1.28, "r²SCAN": -1.28, "PBEsol": -1.25, "LDA": -1.27}, "the_film's_own_edges_eV": {"r²SCAN+rVV10": {"top": {"ionisation_energy": 5.54, "electron_affinity": 1.61}, "bottom": {"ionisation_energy": 6.84, "electron_affinity": 2.91}, "gap": 3.93}, "one-shot HSE06": {"top": {"ionisation_energy": 6.29, "electron_affinity": 1.16}, "bottom": {"ionisation_energy": 7.59, "electron_affinity": 2.46}, "gap": 5.13}}, "r²SCAN+rVV10_sites": [{"what": "La", "depth_under_the_top_layer_A": -0.37, "coordination": 5.9, "bond_A": 2.387, "bader_charge_e": 2.16}, {"what": "H", "depth_under_the_top_layer_A": -1.97, "distances_to_those_before_A": [3.38]}]}, "in the second layer": {"search": "PET-MAD relaxed 587 starts, of which 0 left the phase, and r²SCAN+rVV10 relaxed 3. Of PET-MAD's starts, 2 came from the forms that like dopants or hosts take. The others ended +0.00 and +0.04 eV from this one.", "r²SCAN+rVV10_change_in_the_bonds_far_from_them_A": 0.02, "that_change_in_each_layer_from_the_top_A": [0.1, 0.25, 0.12, 0.03, 0.01, 0.0], "solution_energy_eV_per_La": {"r²SCAN+rVV10": 0.795, "r²SCAN": 0.887, "PBEsol": 0.715, "LDA": 0.471, "one-shot HSE06": 0.945, "methods_agree_on_the_sign": "yes"}, "change_from_the_undoped_film_in_the_top's_vacuum_over_the_bottom's_eV": {"r²SCAN+rVV10": 0.58, "r²SCAN": 0.59, "PBEsol": 0.54, "LDA": 0.54}, "the_film's_own_edges_eV": {"r²SCAN+rVV10": {"top": {"ionisation_energy": 7.08, "electron_affinity": 3.45}, "bottom": {"ionisation_energy": 6.51, "electron_affinity": 2.88}, "gap": 3.63}, "one-shot HSE06": {"top": {"ionisation_energy": 7.83, "electron_affinity": 3.0}, "bottom": {"ionisation_energy": 7.26, "electron_affinity": 2.43}, "gap": 4.83}}, "r²SCAN+rVV10_sites": [{"what": "La", "depth_under_the_top_layer_A": 3.35, "coordination": 6.6, "bond_A": 2.363, "bader_charge_e": 2.14}, {"what": "H", "depth_under_the_top_layer_A": 5.07, "distances_to_those_before_A": [3.82]}]}, "in the middle": {"search": "PET-MAD relaxed 645 starts, of which 0 left the phase, and r²SCAN+rVV10 relaxed 5. Of PET-MAD's starts, 5 came from the forms that like dopants or hosts take. The others ended +0.05, +0.06, +0.09 and +0.13 eV from this one.", "r²SCAN+rVV10_change_in_the_bonds_far_from_them_A": 0.03, "that_change_in_each_layer_from_the_top_A": [0.01, 0.03, 0.13, 0.25, 0.07, 0.03], "solution_energy_eV_per_La": {"r²SCAN+rVV10": 0.782, "r²SCAN": 0.891, "PBEsol": 0.731, "LDA": 0.475, "one-shot HSE06": 0.986, "methods_agree_on_the_sign": "yes"}, "change_from_the_undoped_film_in_the_top's_vacuum_over_the_bottom's_eV": {"r²SCAN+rVV10": -0.65, "r²SCAN": -0.65, "PBEsol": -0.6, "LDA": -0.59}, "the_film's_own_edges_eV": {"r²SCAN+rVV10": {"top": {"ionisation_energy": 6.16, "electron_affinity": 2.8}, "bottom": {"ionisation_energy": 6.82, "electron_affinity": 3.46}, "gap": 3.36}, "one-shot HSE06": {"top": {"ionisation_energy": 6.92, "electron_affinity": 2.35}, "bottom": {"ionisation_energy": 7.58, "electron_affinity": 3.01}, "gap": 4.57}}, "r²SCAN+rVV10_sites": [{"what": "La", "depth_under_the_top_layer_A": 9.47, "coordination": 6.7, "bond_A": 2.366, "bader_charge_e": 2.14}, {"what": "H", "depth_under_the_top_layer_A": 7.75, "distances_to_those_before_A": [3.86]}]}}, "r²SCAN+rVV10_structure_with_the_dopants_in_the_top_layer": {"cell_A": [[6.726, 0.0, 0.0], [3.239, 6.537, 0.0], [0.0, 0.0, 33.0]], "fractional_positions": {"H": "0.5566 0.7544 0.7886", "O": "0.4644 0.8538 0.7692; 0.3197 0.5282 0.7558; 0.8672 0.9501 0.7553; 0.8408 0.5502 0.7404; 0.1084 0.1472 0.7362; 0.4871 0.1666 0.7069; 0.0470 0.7057 0.6963; 0.4284 0.7847 0.6915; 0.7849 0.2398 0.6690; 0.1449 0.3569 0.6581; 0.7001 0.8757 0.6519; 0.3885 0.5211 0.6350; 0.1157 0.8998 0.6256; 0.7912 0.5500 0.6105; 0.3540 0.0716 0.6060; 0.7137 0.1840 0.5936; 0.0905 0.5988 0.5718; 0.4506 0.7223 0.5621; 0.0061 0.2474 0.5555; 0.6933 0.8922 0.5415; 0.4167 0.2677 0.5287; 0.0951 0.9173 0.5153; 0.6575 0.4396 0.5093; 0.0116 0.5616 0.4973; 0.3970 0.9626 0.4776; 0.7553 0.0892 0.4663; 0.3116 0.6145 0.4596; 0.9979 0.2596 0.4460; 0.7208 0.6337 0.4324; 0.3997 0.2842 0.4199; 0.9616 0.8068 0.4138; 0.3162 0.9300 0.4020; 0.6994 0.3308 0.3815; 0.0622 0.4545 0.3708; 0.6148 0.9830 0.3642; 0.3053 0.6251 0.3512; 0.0259 0.0027 0.3371; 0.7080 0.6521 0.3242; 0.2660 0.1759 0.3177; 0.6216 0.2873 0.3058; 0.0147 0.6936 0.2868; 0.3666 0.8287 0.2763; 0.9186 0.3545 0.2702; 0.6005 0.9955 0.2476; 0.3325 0.3561 0.2373; 0.0245 0.0289 0.2279; 0.5650 0.5383 0.2249; 0.9401 0.6681 0.2114", "La": "0.7122 0.3032 0.7401", "Hf": "0.1991 0.8349 0.7363; 0.5145 0.2126 0.6423; 0.4670 0.7628 0.6288; 0.8103 0.5823 0.5455; 0.7704 0.1317 0.5327; 0.1158 0.9496 0.4501; 0.0739 0.4998 0.4372; 0.4193 0.3163 0.3552; 0.3828 0.8621 0.3410; 0.7310 0.6820 0.2553; 0.6837 0.2405 0.2466", "Zr": "0.1636 0.3924 0.7217; 0.6984 0.8419 0.7176; 0.0315 0.6634 0.6322; 0.9869 0.2123 0.6213; 0.3356 0.0307 0.5383; 0.2952 0.5805 0.5246; 0.6406 0.3966 0.4423; 0.5981 0.9463 0.4294; 0.9450 0.7657 0.3469; 0.9019 0.3175 0.3341; 0.2433 0.1324 0.2546; 0.1948 0.6827 0.2375"}}, "run_times": ["a crystal's r²SCAN+rVV10 relaxation in VASP, with steps from PET-MAD, 2 runs (12 atoms): 255 to 473 s each on 16 vCPUs (AMD EPYC).", "a search of the faces with the learned potential PET-MAD, 2 runs (72 atoms): 281 to 416 s each on 16 vCPUs (AMD EPYC, Intel Xeon).", "a film's r²SCAN+rVV10 relaxation in VASP, with steps from PET-MAD, 16 runs (72 to 73 atoms): 810 to 2,735 s each on 16 vCPUs (AMD EPYC, Intel Xeon).", "a search of the dopants' sites with the learned potential PET-MAD, 12 runs (73 atoms): 178 to 499 s each on 32 vCPUs (AMD EPYC, Intel Xeon).", "a search of the dopants' sites with the learned potential PET-MAD, 4 runs (73 atoms): 23 to 74 s each on 8 vCPUs (AMD EPYC, Intel Xeon).", "a film's single points in VASP, in r²SCAN+rVV10, r²SCAN, PBEsol and the LDA, with Bader's charges by critic2, 4 runs (72 to 73 atoms): 1,475 to 2,576 s each on 16 vCPUs (AMD EPYC, Intel Xeon).", "a film's one-shot HSE06 single point in VASP, after one in r²SCAN+rVV10, 4 runs (72 to 73 atoms): 952 to 1,619 s each on 32 vCPUs (AMD EPYC, Intel Xeon).", "a crystal's single points in VASP, in r²SCAN+rVV10, r²SCAN, PBEsol and the LDA, with Bader's charges by critic2, 2 runs (5 to 12 atoms): 186 to 233 s each on 8 vCPUs (AMD EPYC).", "a crystal's one-shot HSE06 single point in VASP, after one in r²SCAN+rVV10, 3 runs (5 to 12 atoms): 135 to 269 s each on 8 vCPUs (AMD EPYC).", "a crystal's r²SCAN+rVV10 relaxation in VASP, with steps from PET-MAD (5 atoms): 461 s on 8 vCPUs (AMD EPYC).", "a crystal's single points in VASP, in r²SCAN+rVV10, r²SCAN, PBEsol and the LDA, with Bader's charges by critic2 (12 atoms): 176 s on 16 vCPUs (AMD EPYC).", "a molecule's r²SCAN+rVV10 relaxation in VASP, and its single points in the other functionals (3 atoms): 457 s on 16 vCPUs (AMD EPYC)."]}